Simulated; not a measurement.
{"formula": "InBrCl4", "space_group": "C2/c", "property": "effective masses", "method": {"name": "r²SCAN+rVV10 without spin–orbit coupling or phonons, as the bare bands' conductivity masses, averaged over each edge's carriers at 300 K", "program": "The DFT code and BoltzTraP2 26.3.1"}, "notes": ["A carrier's mass is the harmonic mean over directions.", "The distance to the next band is the least at one k-point, among the states within 0.1 eV of the edge.", "Spin–orbit coupling on its heavy atoms can change the masses markedly.", "Coordinates of k are in the reciprocal axes of the conventional cell.", "The remaining notes are on the crystal's structure and ground state.", "The gap of a halide in r²SCAN+rVV10 is typically 25 to 35% too narrow, by our tests."], "caution": "Some of these results are doubtful; see the notes after them.", "values": {"electron_mass_mₑ": 6.5, "electron_masses_by_direction_mₑ": {"at 5° from the normal to the bc plane": 3.6, "at 5° from c": 7.8, "along b": 18}, "electron_mass_within_layers_mₑ": 5.0, "electron_density_of_states_mass_mₑ": 6.7, "effective_density_of_conduction_states_at_300_K_per_cm3": 4.3e+20, "conduction_bottom_at": "near k = (0.42, 0, 0.08)", "distance_to_the_next_conduction_band_eV": 0.01, "hole_mass_mₑ": 3.4, "hole_masses_by_direction_mₑ": {"at 2° from a": 1.2, "at 2° from the normal to the ab plane": 27, "along b": 39}, "hole_mass_within_layers_mₑ": 2.4, "hole_density_of_states_mass_mₑ": 8.2, "effective_density_of_valence_states_at_300_K_per_cm3": 5.9e+20, "valence_top_at": "near k = (0.02, 0.88, 0.18)", "distance_to_the_next_valence_band_eV": 0.0}, "structure": {"cell": {"a": 7.192, "b": 16.992, "c": 6.362, "beta": 97.05}, "sites": [["In", "4e", 0, 0.0538, 0.25], ["Br", "4e", 0, 0.6583, 0.25], ["Cl", "8f", 0.1798, 0.1629, 0.0935], ["Cl", "8f", 0.2072, 0.048, 0.5988]], "relaxed_in": "r²SCAN+rVV10", "starting_structure": "a calculated one from the Alexandria database"}, "ground_state": {"method": "r²SCAN+rVV10", "program": "dft", "energy_above_hull_meV_per_atom": 52, "magnetic_order": "none"}, "notes_on_the_results": {"on_the_method": {"known_error": "We have no test on bands as narrow as its electrons' and holes', whose masses depend strongly on the functional, and whose real carriers often hop as small polarons."}}, "run_times": {"this_property": ["r²SCAN+rVV10 single point with band energies, 6 runs (12 atoms, 24 k-points): from 10 s (bands at 46 k-points) to 30 s (bands at 320 k-points) on 16 vCPUs, summing to 1.9 min.", "r²SCAN+rVV10 single point with band energies (12 atoms, 24 k-points, bands at 2 k-points): 16 s on 4 vCPUs (Intel Xeon).", "BoltzTraP2, band interpolation and Boltzmann transport (12 atoms, 6 bands, 573 irreducible k-points): 14 s on 4 vCPUs (AMD EPYC).", "Together these used 33 vCPU-minutes."]}}